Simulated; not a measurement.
{"title": "On GaF₃(01-12) at its fivefold site, one Ga atom takes 3 C₂H₅ in exchange for the surface's halide", "sort": "ligand exchange", "process": "A model of a step in thermal atomic layer etching. Materials and reagents are varied systematically, so this pair needn't be a known or workable etch.", "surface": "GaF₃(01-12) at its fivefold site. The reacting atom is one of the top Ga atoms, chosen for its low coordination. It starts with 5 F as neighbours, of which no F is terminal.", "notation": "Each energy is that of its equation's right side less the left, so it's negative where energy is released. What isn't in square brackets is a gas.", "series": [{"series": "On fluorides and fluorinated surfaces, a metal atom takes 3 C₂H₅ in exchange for the surface's halide", "what_changes": "the surface", "here": "GaF₃(01-12) at its fivefold site"}, {"series": "On surfaces of GaF₃, a metal atom takes 3 C₂H₅ in exchange for the surface's halide", "what_changes": "the face or the site", "here": "GaF₃(01-12) at its fivefold site"}, {"series": "On the fivefold site of the (01-12) face of a trifluoride of corner-sharing octahedra, a metal atom takes 3 C₂H₅ in exchange for the surface's halide", "what_changes": "the compound", "here": "GaF₃"}, {"series": "On GaF₃(01-12) at its fivefold site, one Ga atom takes 3 of an anionic ligand in exchange for the surface's halide", "what_changes": "the ligand", "here": "C₂H₅"}, {"series": "On GaF₃(01-12) at its fivefold site, one Ga atom takes one C₂H₅ after another", "what_changes": "their number", "here": 3}, {"series": "On fluorides and fluorinated surfaces, a metal atom takes as many C₂H₅ as its valence", "what_changes": "the surface", "here": "GaF₃(01-12) at its fivefold site"}], "method": {"slab": "The slab was cut from the crystal, at r²SCAN+rVV10's lattice, as a stoichiometric and nonpolar one whose ending the learned potential PET-MAD chose. Both its sides were relaxed in r²SCAN+rVV10 before its lowest atoms were held. For this record DFT relaxed all but the 56 held atoms of the slab's 192 (Ga₄₈F₁₄₄), in a periodic cell of 14.21 by 14.21 Å at 86° (2.01 nm²) that is 30 Å high.", "dft": "Plane-wave PAW DFT in our DFT code, with a cutoff of 570 eV (around which the plane waves fade out), the Γ point alone, Gaussian smearing of 0.02 eV and a dipole correction. Each gas is one molecule in a box, at the same cutoff. Structures were converged on r²SCAN+rVV10's own forces, to 0.03 eV/Å unless a doubt says otherwise, by our optimiser, in which a learned potential only chooses the next point. Each energy is then a single point with a search for lower electronic states, magnetic ones included. The values in HSE06-D3(BJ), rev-vdW-DF2, RPBE and ωB97M-V are such single points on r²SCAN+rVV10's structures, and not those methods' own minima or saddles. RPBE has no dispersion term, so can put a state that dispersion binds, as it does a large adsorbed molecule, far too high.", "search": "Each changed surface was searched with the potential PET-MAD-S 1.6, learned from r²SCAN without spin, with D3(BJ) added, in 432 to 528 relaxations from random starts, short hot dynamics, ligands placed anew and hops of anions. Only forms in which every ligand is whole and bonded to the reacting atom, and no other metal atom has moved by over 1.6 Å, were counted. Those counts include a deeper search, from new starts and with more moves of anions, for the surface with 2 C₂H₅ on its Ga atom and 2 F fewer, the surface with 3 C₂H₅ on its Ga atom and 3 F fewer and the surface without its Ga atom and 3 F. The vacancy was also searched without the limit on moves. More starts were then made from these states' forms and their relatives' (with other ligands, or more or fewer, on this slab or a like one), and most were first relaxed and ranked with a second learned potential. Such a start led DFT to the given form of [the surface without its Ga atom and 3 F, with its other metal atoms free to change sites]. This record's counts and times leave out that ranking, and the starts that weren't kept. Molecules' shapes and spins were searched with the learned potential OrbMol-v2. DFT relaxed the lowest one or few of each, and its own lowest is given. A lower form may exist.", "crystal": "The bulk crystal is GaF₃ in the space group R-3c, relaxed in r²SCAN+rVV10, with a 5×5×5 mesh of k-points."}, "known_errors": ["This sort missed our check against the temperatures at which chlorosilanes and TiCl₄ begin to etch fluoride powders, which tests only an order. Over 17 cases, the energy of an atom's whole removal from one flat face in r²SCAN+rVV10 put 28 of 38 like pairs (74%) in the measured order, where the mark was 75% and chance gives 50%. Those cases rest on seven slabs, and no other ligand or sort of surface was tested.", "A search with twice the effort and another seed led DFT to a form of one of the changed surfaces over 0.1 eV lower in 11 of 46 repeated cases (by up to 1.33 eV). Those repeats were made without any deeper search. On halides, slabs with 1.5 to 2.1 times the atoms changed 12 cases' energies by 0.076 eV on average (2.1% of their mean size), and by at most 0.22. VASP, on the same structures and where it found the same total moments, changed 26 cases' energies by 0.035 eV on average (1.3% of their mean size), and by at most 0.18. A finer k-mesh changed 24 cases' energies by 0.007 eV on average (0.2% of their mean size), and by at most 0.08.", "With two or more ligands on the atom, one search alone can miss a far lower form. ", "Molecules and crystals passed our check of the changes between like cases, against measured or tabulated enthalpies, which include the vibrations that these energies lack. r²SCAN+rVV10's mean errors, with their shares of the enthalpies' mean size, were 0.17 eV (5%) for 19 sublimations of halides, 0.10 eV (9%) for 13 gaseous dimers and adducts, 0.31 eV (33%) for 9 gas reactions that each exchange two to four F for Cl (half of it from InF₃ alone) and 0.33 eV (35%) for 4 reactions that form gaseous acetylacetonates. In the first two groups its values mostly lie above the enthalpies. On r²SCAN+rVV10's structures the four shares were 4, 8, 50 and 52% in HSE06-D3(BJ); 11, 10, 39 and 46% in rev-vdW-DF2; 43, 42, 41 and 53% in RPBE; 4, 5, 35 and 24% in ωB97M-V.", "Energies are electronic ones, extrapolated to no smearing, with no zero-point, thermal or entropy terms and no spin–orbit coupling. They hold for this slab and coverage, and the slab's size wasn't varied for this case.", "These are differences between minima. No barrier was calculated, nor any decomposition of the ligands, and each gas is the one written molecule, though some would condense or form larger ones."], "values": [{"quantity": "energy to take up the last ligand from its acid", "definition": "[the surface with 2 C₂H₅ on its Ga atom and 2 F fewer] + C₂H₆ → [the surface with 3 C₂H₅ on its Ga atom and 3 F fewer] + HF", "eV": {"r²SCAN+rVV10": 1.97, "HSE06-D3(BJ)": 1.63, "rev-vdW-DF2": 1.55, "RPBE": 1.47, "ωB97M-V": 1.79}, "agreement": "The 4 methods with dispersion agree on the sign, and span 0.42 eV, or 21% of r²SCAN+rVV10's value. RPBE, without dispersion, has the same sign as r²SCAN+rVV10."}, {"quantity": "energy for the atom to leave with its ligands", "definition": "[the surface with 3 C₂H₅ on its Ga atom and 3 F fewer] → [the surface without its Ga atom and 3 F] + Ga(C₂H₅)₃", "eV": {"r²SCAN+rVV10": 2.27, "HSE06-D3(BJ)": 2.17, "rev-vdW-DF2": 2.09, "RPBE": 0.93, "ωB97M-V": 2.24}, "agreement": "The 4 methods with dispersion agree on the sign, and span 0.18 eV, or 8% of r²SCAN+rVV10's value. RPBE, without dispersion, has the same sign as r²SCAN+rVV10."}, {"quantity": "energy for the atom to leave as its plain halide", "definition": "[the starting surface] → [the surface without its Ga atom and 3 F] + GaF₃", "eV": {"r²SCAN+rVV10": 4.76, "HSE06-D3(BJ)": 4.23, "rev-vdW-DF2": 3.73, "RPBE": 2.28, "ωB97M-V": 4.55}, "agreement": "The 4 methods with dispersion agree on the sign, and span 1.03 eV, or 22% of r²SCAN+rVV10's value. RPBE, without dispersion, has the same sign as r²SCAN+rVV10."}, {"quantity": "energy of the whole removal from this site", "definition": "[the starting surface] + 3 C₂H₆ → [the surface without its Ga atom and 3 F] + Ga(C₂H₅)₃ + 3 HF", "eV": {"r²SCAN+rVV10": 7.96, "HSE06-D3(BJ)": 7.12, "rev-vdW-DF2": 6.72, "RPBE": 5.44, "ωB97M-V": 7.55}, "agreement": "The 4 methods with dispersion agree on the sign, and span 1.24 eV, or 16% of r²SCAN+rVV10's value. RPBE, without dispersion, has the same sign as r²SCAN+rVV10."}, {"quantity": "energy of the vacancy's healing", "definition": "[the surface without its Ga atom and 3 F] → [the surface without its Ga atom and 3 F, with its other metal atoms free to change sites]", "eV": {"r²SCAN+rVV10": -1.06, "HSE06-D3(BJ)": -1.05, "rev-vdW-DF2": -1.06, "RPBE": -1.36, "ωB97M-V": -1.1}, "agreement": "The 4 methods with dispersion agree on the sign, and span 0.05 eV, or 5% of r²SCAN+rVV10's value. RPBE, without dispersion, has the same sign as r²SCAN+rVV10."}, {"quantity": "energy of the whole removal from the bulk crystal", "definition": "[one Ga atom's share of the bulk crystal] + 3 C₂H₆ → Ga(C₂H₅)₃ + 3 HF", "eV": {"r²SCAN+rVV10": 6.13, "HSE06-D3(BJ)": 5.42, "rev-vdW-DF2": 5.2, "RPBE": 4.3, "ωB97M-V": 5.75}, "agreement": "The 4 methods with dispersion agree on the sign, and span 0.93 eV, or 15% of r²SCAN+rVV10's value. RPBE, without dispersion, has the same sign as r²SCAN+rVV10."}, {"quantity": "dimerisation energy of the product", "definition": "2 Ga(C₂H₅)₃ → (Ga(C₂H₅)₃)₂", "eV": {"r²SCAN+rVV10": -0.43, "HSE06-D3(BJ)": -0.3, "rev-vdW-DF2": -0.26, "RPBE": 0.54, "ωB97M-V": -0.35}, "agreement": "The 4 methods with dispersion agree on the sign, and span 0.17 eV, or 40% of r²SCAN+rVV10's value. RPBE, without dispersion, has the opposite sign to r²SCAN+rVV10."}, {"quantity": "energy to take up the last ligand from another reagent", "definition": "[the surface with 2 C₂H₅ on its Ga atom and 2 F fewer] + Zn(C₂H₅)₂ → [the surface with 3 C₂H₅ on its Ga atom and 3 F fewer] + ZnF(C₂H₅)", "eV": {"r²SCAN+rVV10": 0.65, "HSE06-D3(BJ)": 0.41, "rev-vdW-DF2": 0.28, "RPBE": 0.19, "ωB97M-V": 0.53}, "agreement": "The 4 methods with dispersion agree on the sign, and span 0.37 eV, or 57% of r²SCAN+rVV10's value. RPBE, without dispersion, has the same sign as r²SCAN+rVV10."}, {"quantity": "energy of the whole removal from this site by that reagent", "definition": "[the starting surface] + 3 Zn(C₂H₅)₂ → [the surface without its Ga atom and 3 F] + Ga(C₂H₅)₃ + 3 ZnF(C₂H₅)", "eV": {"r²SCAN+rVV10": 4.0, "HSE06-D3(BJ)": 3.47, "rev-vdW-DF2": 2.92, "RPBE": 1.6, "ωB97M-V": 3.76}, "agreement": "The 4 methods with dispersion agree on the sign, and span 1.08 eV, or 27% of r²SCAN+rVV10's value. RPBE, without dispersion, has the same sign as r²SCAN+rVV10."}], "notes": ["In the search for the surface with 2 C₂H₅ on its Ga atom and 2 F fewer, the learned potential met a form 2.34 eV below its own lowest, in which a ligand broke up or bonded to another atom than a metal's, and which DFT didn't calculate (DFT met a form 0.44 eV lower in which a ligand was no longer bonded to the reacting atom). That form was passed over, so the state may be metastable.", "With 2 C₂H₅, the Ga atom has moved 3.0 Å from its site, and is already partly removed.", "In the search for the surface with 3 C₂H₅ on its Ga atom and 3 F fewer, the learned potential met a form 1.43 eV below its own lowest, in which a ligand broke up or bonded to another atom than a metal's, and which DFT didn't calculate (DFT met a form 0.17 eV lower in which a ligand was no longer bonded to the reacting atom). That form was passed over, so the state may be metastable.", "With 3 C₂H₅, the Ga atom has moved 5.1 Å from its site, and is already partly removed.", "With 3 C₂H₅, a ligand is mainly bonded to a neighbouring Ga atom.", "The energies of leaving and removal are to the vacancy at the atom's own site. Adding the energy of healing gives them once its neighbours have moved."], "states": {"about": "All of these are r²SCAN+rVV10's, unless a key names another method. An atom's number is its place in the cell, and a bonded neighbour is any atom within about 1.3 times the sum of the covalent radii. A slab's gap and edges are those of the whole thin slab at its k-points, surface states and underside included, so they aren't the material's own. Where a molecule has no bound empty level, its LUMO is a state of its box. The dipole is the whole cell's, and is positive where its positive end is on top. Numbers differ from state to state. Positions are those of the reacting atom, its ligands and their bonded neighbours, or of the atoms around a vacancy, with the vacuum along +z.", "each": [{"state": "the starting surface", "formula": "Ga₄₈F₁₄₄", "bonded_neighbours_Å": {"Ga44": "F173 1.83, F96 1.84, F172 1.84, F171 1.85, F175 1.85"}, "bonds_that_tie_it_to_the_surface_Å": {"Ga44": [1.83, 1.84, 1.84, 1.85, 1.85]}, "bader_charges_e": {"Ga44": 2.23}, "gap_eV": {"r²SCAN+rVV10": 4.49, "HSE06-D3(BJ)": 6.03}, "band_edges_from_the_vacuum_eV": {"r²SCAN+rVV10": {"highest_filled": -10.25, "lowest_empty": -5.76}, "HSE06-D3(BJ)": {"highest_filled": -11.43, "lowest_empty": -5.4}}, "dipole_e_Å": 0.0, "positions_Å": "Ga44 1.17 7.77 14.68; F96 -0.48 7.32 15.37; F171 2.97 8.10 14.45; F172 1.01 9.45 15.44; F173 0.60 8.18 12.99; F175 1.55 5.98 14.48"}, {"state": "the surface with 2 C₂H₅ on its Ga atom and 2 F fewer", "formula": "Ga₄₈C₄H₁₀F₁₄₂", "other_starts_relaxed_by_dft_lie_higher_by_eV": [0.3, 0.39, 0.4], "bonded_neighbours_Å": {"Ga44": "C191 1.93, C198 1.97, F172 1.96, F100 2.04"}, "bonds_that_tie_it_to_the_surface_Å": {"Ga44": [1.96, 2.04]}, "ligands'_bonds_to_metal_atoms_Å": ["C₂H₅: C191–Ga44 1.93", "C₂H₅: C198–Ga44 1.97"], "rise_from_its_starting_place_Å": 2.42, "bader_charges_e": {"Ga44": 1.52, "C191": -0.36, "C198": -0.34, "sum over the ligands": -0.62}, "gap_eV": {"r²SCAN+rVV10": 2.34, "HSE06-D3(BJ)": 3.27}, "dipole_e_Å": 1.27}, {"state": "the surface with 3 C₂H₅ on its Ga atom and 3 F fewer", "formula": "Ga₄₈C₆H₁₅F₁₄₁", "other_starts_relaxed_by_dft_lie_higher_by_eV": [1.2], "bonded_neighbours_Å": {"Ga44": "F180 1.94, C197 1.95, C204 1.95"}, "bonds_that_tie_it_to_the_surface_Å": {"Ga44": [1.94]}, "ligands'_bonds_to_metal_atoms_Å": ["C₂H₅: C190–Ga16 1.99, C190–Ga44 2.57", "C₂H₅: C197–Ga44 1.95", "C₂H₅: C204–Ga44 1.95"], "rise_from_its_starting_place_Å": 3.78, "bader_charges_e": {"Ga44": 1.41, "C190": -0.39, "C197": -0.36, "C204": -0.35, "sum over the ligands": -0.93}, "gap_eV": {"r²SCAN+rVV10": 2.43, "HSE06-D3(BJ)": 3.37}, "band_edges_from_the_vacuum_eV": {"r²SCAN+rVV10": {"highest_filled": -6.78, "lowest_empty": -4.35}, "HSE06-D3(BJ)": {"highest_filled": -7.34, "lowest_empty": -3.98}}, "dipole_e_Å": 1.71, "positions_Å": "Ga16 -2.47 4.19 15.06; Ga44 0.05 4.62 18.46; F180 0.98 4.68 16.76; C190 -1.99 4.13 16.99; C191 -3.16 4.07 17.97; H192 -1.31 3.28 17.09; H193 -1.48 5.10 17.03; H194 -3.87 4.87 17.79; H195 -2.83 4.15 19.01; H196 -3.69 3.12 17.87; C197 -0.10 6.50 18.95; C198 -1.49 6.96 19.40; H199 0.22 7.07 18.07; H200 0.64 6.67 19.74; H201 -1.83 6.42 20.29; H202 -2.24 6.81 18.62; H203 -1.48 8.02 19.64; C204 0.35 2.88 19.28; C205 0.61 1.68 18.37; H206 -0.51 2.70 19.93; H207 1.21 3.04 19.95; H208 1.48 1.83 17.74; H209 -0.26 1.47 17.74; H210 0.79 0.78 18.97"}, {"state": "C₂H₆", "formula": "C₂H₆", "bonded_neighbours_Å": {"H1": "C2 1.09"}, "bader_charges_e": {"H1": -0.02, "C2": 0.06}}, {"state": "HF", "formula": "HF", "bonded_neighbours_Å": {"H1": "F2 0.92"}, "bader_charges_e": {"H1": 0.72, "F2": -0.72}}, {"state": "the surface without its Ga atom and 3 F", "formula": "Ga₄₇F₁₄₁", "other_starts_relaxed_by_dft_lie_higher_by_eV": [0.08, 0.1, 0.12, 0.19], "bonded_neighbours_Å": {"F170": "Ga40 1.77", "F172": "Ga44 1.72", "F95": "Ga15 1.73", "Ga47": "F180 1.72, F158 1.84, F173 1.89, F166 1.92, F76 1.93", "Ga44": "F172 1.72, F168 1.85, F169 1.89, F98 1.91, F171 1.92", "Ga45": "F179 1.72, F140 1.83, F127 1.86, F148 1.94, F167 1.97", "Ga31": "F174 1.86, F138 1.87, F141 1.90, F139 1.91, F137 1.92, F140 1.94"}, "gap_eV": {"r²SCAN+rVV10": 4.33, "HSE06-D3(BJ)": 5.87}, "dipole_e_Å": 0.64, "positions_Å": "Ga31 8.52 7.81 14.83; Ga44 1.09 4.17 14.93; Ga45 5.00 7.67 15.12; Ga47 1.45 11.27 14.92; F95 12.64 7.85 16.36; F170 0.66 8.26 12.97; F172 1.39 5.84 15.25"}, {"state": "Ga(C₂H₅)₃", "formula": "GaC₆H₁₅", "other_starts_relaxed_by_dft_lie_higher_by_eV": [0.03], "bonded_neighbours_Å": {"Ga1": "C2 1.97, C16 1.97, C9 1.97"}, "bader_charges_e": {"Ga1": 1.26, "C2": -0.36, "C9": -0.36, "C16": -0.36}, "homo_lumo_gap_eV": {"r²SCAN+rVV10": 4.8, "HSE06-D3(BJ)": 5.54}, "positions_Å": "Ga1 9.76 9.55 7.82; C2 10.83 11.03 7.08; C3 12.34 10.83 7.14; H4 10.54 11.95 7.61; H5 10.50 11.19 6.05; H6 12.65 9.94 6.59; H7 12.69 10.71 8.17; H8 12.89 11.68 6.72; C9 7.79 9.67 7.82; C10 7.21 10.95 7.22; H11 7.45 9.55 8.86; H12 7.40 8.79 7.30; H13 7.51 11.07 6.17; H14 7.56 11.84 7.75; H15 6.12 10.97 7.24; C16 10.66 7.96 8.55; C17 9.72 6.90 9.14; H18 11.38 8.30 9.30; H19 11.27 7.53 7.75; H20 9.02 6.53 8.39; H21 9.13 7.29 9.96; H22 10.27 6.03 9.52"}, {"state": "GaF₃", "formula": "GaF₃", "bonded_neighbours_Å": {"Ga1": "F4 1.72, F2 1.72, F3 1.72"}, "bader_charges_e": {"Ga1": 2.07, "F4": -0.69}}, {"state": "the surface without its Ga atom and 3 F, with its other metal atoms free to change sites", "formula": "Ga₄₇F₁₄₁", "other_starts_relaxed_by_dft_lie_higher_by_eV": [0.74, 0.94, 0.95, 1.15, 1.26], "bonded_neighbours_Å": {"F172": "Ga45 1.95, Ga44 1.96", "Ga45": "F95 1.85, F170 1.86, F169 1.90, F172 1.95, F97 1.98, F96 1.99", "F169": "Ga45 1.90, Ga47 1.97", "F170": "Ga45 1.86, Ga40 1.89", "F95": "Ga45 1.85, Ga15 1.92", "Ga15": "F174 1.71, F179 1.89, F99 1.90, F177 1.91, F95 1.92", "Ga31": "F139 1.72, F138 1.84, F137 1.90, F166 1.91, F127 2.01", "Ga16": "F102 1.85, F101 1.87, F100 1.89, F177 1.90, F99 1.91, F98 1.93"}, "gap_eV": {"r²SCAN+rVV10": 4.44, "HSE06-D3(BJ)": 5.98}, "dipole_e_Å": 0.3}, {"state": "(Ga(C₂H₅)₃)₂", "formula": "Ga₂C₁₂H₃₀", "other_starts_relaxed_by_dft_lie_higher_by_eV": [0.01], "bonded_neighbours_Å": {"Ga1": "C9 1.97, C2 1.97, C16 2.04, Ga23 2.71", "Ga23": "C38 1.97, C31 1.98, C24 2.04, Ga1 2.71"}, "bader_charges_e": {"Ga1": 1.25, "Ga23": 1.25, "C38": -0.34}}, {"state": "Zn(C₂H₅)₂", "formula": "ZnC₄H₁₀", "bonded_neighbours_Å": {"Zn1": "C2 1.93, C9 1.93"}, "bader_charges_e": {"Zn1": 0.78, "C9": -0.31}}, {"state": "ZnF(C₂H₅)", "formula": "ZnC₂H₅F", "bonded_neighbours_Å": {"Zn1": "F2 1.74, C3 1.90"}, "bader_charges_e": {"Zn1": 0.99, "F2": -0.72, "C3": -0.27}}]}, "run_times": ["r²SCAN+rVV10 relaxation in our DFT code, with the learned potential PET-MAD choosing the steps, 23 runs (188 to 210 atoms): 59 to 2,241 s each on 16 vCPUs (AMD EPYC, AMD EPYC 9755, Intel Xeon).", "r²SCAN+rVV10 single point in our DFT code, with a search for lower electronic states, 23 runs (188 to 210 atoms): 98 to 547 s each on 16 vCPUs (AMD EPYC, AMD EPYC 9755, Intel Xeon, Intel Xeon 6975P-C).", "search for low forms with the learned potential PET-MAD and D3(BJ), 9 runs (188 to 210 atoms): 1,847 to 8,465 s each on 16 vCPUs (AMD EPYC, Intel Xeon).", "search for low forms with the learned potential PET-MAD and D3(BJ) (192 atoms): 2,441 s on 32 vCPUs (Intel Xeon).", "rev-vdW-DF2 single point in our DFT code, with a search for lower electronic states, 5 runs (188 to 210 atoms): 71 to 449 s each on 16 vCPUs (AMD EPYC, AMD EPYC 9755, Intel Xeon, Intel Xeon 6975P-C).", "RPBE single point in our DFT code, with a search for lower electronic states, 5 runs (188 to 210 atoms): 50 to 179 s each on 16 vCPUs (AMD EPYC, AMD EPYC 9755, Intel Xeon, Intel Xeon 6975P-C).", "HSE06-D3(BJ) single point in our DFT code, with a search for lower electronic states, 2 runs (188 to 192 atoms): 20 to 21 s each on one H200.", "ωB97M-V single point in our DFT code, with a search for lower electronic states (192 atoms): 58 s on one H200.", "HSE06-D3(BJ) single point in our DFT code, with a search for lower electronic states, 3 runs (188 to 210 atoms): 21 to 27 s each on one H100.", "ωB97M-V single point in our DFT code, with a search for lower electronic states, 4 runs (188 to 210 atoms): 59 to 76 s each on one H100.", "search for a molecule's low forms with the learned potential OrbMol-v2, 7 runs (2 to 43 atoms): 11 to 289 s each on 8 vCPUs (AMD EPYC, Intel Xeon).", "r²SCAN+rVV10 relaxation of a molecule in our DFT code, with the learned potential OrbMol-v2 choosing the steps, 9 runs (2 to 44 atoms): 12 to 206 s each on 16 vCPUs (AMD EPYC).", "r²SCAN+rVV10 single point of a molecule in our DFT code, with a search for lower electronic states, 6 runs (2 to 22 atoms): 29 to 65 s each on 8 vCPUs (AMD EPYC).", "rev-vdW-DF2 single point of a molecule in our DFT code, with a search for lower electronic states, 6 runs (2 to 22 atoms): 18 to 175 s each on 8 vCPUs (AMD EPYC, Intel Xeon).", "RPBE single point of a molecule in our DFT code, with a search for lower electronic states, 6 runs (2 to 22 atoms): 9 to 47 s each on 8 vCPUs (AMD EPYC).", "HSE06-D3(BJ) single point of a molecule in our DFT code, with a search for lower electronic states, 3 runs (2 to 8 atoms): 19 to 24 s each on 8 vCPUs (AMD EPYC).", "ωB97M-V single point of a molecule in our DFT code, with a search for lower electronic states, 3 runs (2 to 8 atoms): 61 to 66 s each on 8 vCPUs (AMD EPYC).", "r²SCAN+rVV10 single point of a molecule in our DFT code, with a search for lower electronic states, 3 runs (22 to 44 atoms): 64 to 170 s each on 16 vCPUs (AMD EPYC, Intel Xeon).", "HSE06-D3(BJ) single point of a molecule in our DFT code, with a search for lower electronic states, 2 runs (22 to 44 atoms): 89 to 397 s each on 16 vCPUs (Intel Xeon).", "ωB97M-V single point of a molecule in our DFT code, with a search for lower electronic states, 2 runs (22 to 44 atoms): 149 to 316 s each on 16 vCPUs (AMD EPYC, Intel Xeon).", "rev-vdW-DF2 single point of a molecule in our DFT code, with a search for lower electronic states (44 atoms): 44 s on 16 vCPUs (AMD EPYC).", "RPBE single point of a molecule in our DFT code, with a search for lower electronic states (44 atoms): 40 s on 16 vCPUs (AMD EPYC).", "HSE06-D3(BJ) single point of a molecule in our DFT code, with a search for lower electronic states, 2 runs (9 to 15 atoms): 10 to 13 s each on one H200.", "ωB97M-V single point of a molecule in our DFT code, with a search for lower electronic states, 2 runs (9 to 15 atoms): 15 to 20 s each on one H200.", "r²SCAN+rVV10 single point of the bulk crystal in our DFT code, with a search for lower electronic states (8 atoms): 5 s on 16 vCPUs (AMD EPYC).", "rev-vdW-DF2 single point of the bulk crystal in our DFT code, with a search for lower electronic states (8 atoms): 5 s on 16 vCPUs (AMD EPYC).", "RPBE single point of the bulk crystal in our DFT code, with a search for lower electronic states (8 atoms): 4 s on 16 vCPUs (AMD EPYC).", "HSE06-D3(BJ) single point of the bulk crystal in our DFT code, with a search for lower electronic states (8 atoms): 56 s on 16 vCPUs (AMD EPYC).", "ωB97M-V single point of the bulk crystal in our DFT code, with a search for lower electronic states (8 atoms): 18 s on one H200."]}